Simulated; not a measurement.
{"formula": "AcBiV2O8", "space_group": "I-4m2", "property": "refractive index and optical absorption", "method": {"name": "r²SCAN with spin–orbit coupling, by independent particles, with the shift that would give HSE06's gap without the coupling, and without excitons, local fields or phonons", "program": "dft", "known_error": "In our tests it missed 15 measured gaps of compounds of Tl, Pb or Bi by 0.4 eV on average, mostly too low, and eight refractive indices were 4% too high."}, "notes": ["Each transition is smeared by 0.1 eV, which limits how well an onset is placed.", "The onsets share the error of HSE06's gap. In our tests on 35 oxides of early transition metals to which it gave over 4 eV, HSE06's gap was always wider than the measured one, mostly an edge of absorption, by 1.0 eV on average.", "The remaining notes are on the crystal's structure and ground state.", "With spin–orbit coupling a gap in r²SCAN is usually too narrow, so it needn't be nearer the real one than the gap without."], "values": {"refractive_index_at_long_wavelengths": 2.13, "electronic_permittivity": 4.55, "refractive_index_at_589_nm": 2.2, "refractive_index_at_589_nm_by_polarisation": {"across c": 2.12, "along c": 2.36}, "birefringence_at_long_wavelengths": 0.208, "birefringence_at_589_nm": 0.233, "abbe_number": 21, "onset_of_direct_absorption_at_1_per_μm_eV": 4.4, "onset_above_band_gap_eV": 0.19, "onset_of_direct_absorption_at_10_per_μm_eV": 4.49, "direct_absorption_at_589_nm_per_μm": 0, "efficiency_of_an_ideal_solar_cell_0.5_μm_thick_by_direct_absorption_percent": 0.0}, "structure": {"cell": {"a": 7.485, "c": 6.577}, "sites": [["Bi", "2a", 0, 0, 0], ["Ac", "2c", 0, 0.5, 0.25], ["V", "2b", 0, 0, 0.5], ["V", "2d", 0, 0.5, 0.75], ["O", "8i", 0.1729, 0, 0.6705], ["O", "8i", 0.3193, 0, 0.0895]], "relaxed_in": "r²SCAN", "starting_structure": "a guess, made by putting other elements into another crystal's structure, and relaxing or resizing it with learned potentials"}, "ground_state": {"method": "r²SCAN", "program": "dft", "energy_above_hull_meV_per_atom": 20, "magnetic_order": "none"}, "notes_on_the_results": {"notes": ["Every transition is moved up by 1.09 eV, which without the coupling would make the least direct gap 4.80 eV, as in HSE06. The coupling narrows r²SCAN's least direct gap by 0.40 eV, to 3.31 eV, which the shift makes 4.40 eV. It narrows r²SCAN's band gap by 0.36 eV, and the same change turns the 4.57 eV in HSE06 into 4.22 eV.", "Up to 11 eV, the mean ε₂, smoothed by 0.1 eV, has peaks of 6.6 at 5.6 eV and 7.0 at 7.4 eV.", "Without the coupling, by the same functional and shift, absorption would reach 1 per μm at 4.80 eV, which is 0.23 eV above its band gap of 4.57 eV; the index at 589 nm would be 2.17; the Abbe number would be 23.9; a film's efficiency would be 0.0%.", "HSE06's own gap with the coupling is 4.10 eV, where this spectrum takes 4.22.", "The remaining notes are on the crystal's structure and ground state.", "Without spin–orbit coupling, a wide gap in r²SCAN of an oxide of Bi is typically within about 10% of the measured edge of absorption."]}, "run_times": {"this_property": ["r²SCAN single point (12 atoms, 45 k-points): 12 s on 4 vCPUs (Intel Xeon).", "HSE06 single point with band energies (12 atoms, 3×3×3 k-mesh, bands at 7 k-points): 30 s on 16 vCPUs (Intel Xeon).", "r²SCAN+SOC single point with band energies (12 atoms, 45 k-points, with a search for the band edges over many further k-points): 95 s on 16 vCPUs (Intel Xeon).", "r²SCAN+SOC single point with independent-particle optics (12 atoms, 4×4×4 k-mesh, 20×20×20 k-mesh for the optics, 122 empty bands): 38 min on 32 vCPUs (Intel Xeon).", "r²SCAN single point with independent-particle optics (12 atoms, 4×4×4 k-mesh, 20×20×20 k-mesh for the optics, 61 empty bands): 4.7 min on 16 vCPUs (Intel Xeon).", "r²SCAN single point with independent-particle optics (12 atoms, 5×5×5 k-mesh, 61 empty bands, k·p interpolation between the k-points): 4.2 min on 4 vCPUs (Intel Xeon).", "Together these used 22 vCPU-hours."]}}